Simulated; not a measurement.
{"formula": "Ba3Au2Si4", "space_group": "C2/m", "property": "orbital make-up of the electronic states", "method": {"name": "r²SCAN, with Löwdin's projections of the states", "program": "our DFT code", "known_error": "In our tests on 61 crystals, our DFT code and VASP agreed within 0.05 eV on a centre and 1 point on a share nine times in ten, but another choice of orbitals often changes a share by 10 to 60% of itself, and typically moves a centre by 0.1 eV, or by 0.3 for an early metal's d and 0.7 for a metal's p."}, "notes": ["Our DFT code projects the states on free atoms' orbitals, made orthogonal by Löwdin's method, and our own script averages over energy, so counts and shares are approximate.", "A shell's centre is the mean energy of the middle 80% of its filled states, over all its element's atoms, and its marks are the means around their 10% and 90% points. Its count includes its share of the bonds, so a formally empty shell has one too.", "Energies are from the Fermi level, and states are counted down to −12 eV, or −17 for Ba 5p and Si 3p. A shell may have gaps between its marks, so its centre is a mean and needn't be a level. Weight in a distant band can pull a mark far out, and the centre too.", "Densities of states are of both spins, and are converged to about 5%, except beside narrow peaks and in dips. Those at the Fermi level are averaged over about 0.1 eV, so beside a steep edge they take in its tail.", "The rest of the states lies in shells that aren't named, such as most elements' outer s, or in no orbital, as between the atoms. Most metals' empty p shells aren't projected on, so their neighbours' counts and shares take in part of that weight.", "The empty d shell of Ba is projected on for the shares, and not for the counts.", "The d shell of Ba is wide enough to take in part of the neighbours' states, so its weight at the Fermi level can be too high.", "These states are calculated without spin–orbit coupling, which would split Au 5d and Ba 5p."], "structure": {"cell": {"a": 12.559, "b": 4.255, "c": 9.011, "beta": 93.11}, "sites": [["Ba", "2a", 0, 0, 0], ["Ba", "4i", 0.3324, 0, 0.3328], ["Au", "4i", 0.3902, 0, 0.7212], ["Si", "4i", 0.051, 0, 0.3935], ["Si", "4i", 0.2779, 0, 0.9422]], "relaxed_in": "r²SCAN", "starting_structure": "a calculated one from the Alexandria database"}, "values": {"filled_shells": {"Ba 5p": {"electrons_per_atom": 6.0, "centre_eV": -13.63, "lower_mark_eV": -13.9, "upper_mark_eV": -13.0}, "Au 5d": {"electrons_per_atom": 9.7, "centre_eV": -5.02, "lower_mark_eV": -6.1, "upper_mark_eV": -3.9}, "Si 3p": {"electrons_per_atom": 3.4, "centre_eV": -2.6, "lower_mark_eV": -6.8, "upper_mark_eV": -0.5}}, "states_at_the_fermi_level_per_eV_per_atom": 0.63, "mean_states_per_eV_per_atom_in_ranges_from_the_fermi_level": {"−1.5 to 0 eV": 0.51, "−0.3 to 0 eV": 0.52, "0 to 0.3 eV": 0.49, "0 to 1.5 eV": 0.42}, "shares_at_the_fermi_level_percent": {"Si 3p": 44, "Ba 5d": 40, "Au 5d": 5, "the rest": 11}, "states_at_the_fermi_level_per_eV_per_atom_of_its_element": {"Ba 5d": 0.75, "Au 5d": 0.15, "Si 3p": 0.62}}, "ground_state": {"method": "r²SCAN", "program": "our DFT code", "energy_above_hull_meV_per_atom": 43, "magnetic_order": "none"}, "notes_on_the_results": {"notes": ["Within 1.5 eV of the Fermi level the density of states, per eV and atom and averaged over about 0.1 eV, is highest (0.64) at the lower end of that range. Within 1.5 eV of the Fermi level it is lowest (0.29) at +1.45 eV."]}, "run_times": {"this_property": ["Our DFT code, r²SCAN single point with density of states, 2 runs (9 atoms, 324 k-points, 2,048-point k-mesh for the density of states): 51 to 52 s each on 16 vCPUs (AMD EPYC).", "Of these, the runs added for the analysis of the shells (methods run: r²SCAN) used 14 vCPU-minutes.", "Of these, the runs added for the analysis of the Fermi level (methods run: r²SCAN) used 14 vCPU-minutes.", "A calculation may also rest on runs that weren't added for it."]}}